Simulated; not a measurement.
{"reaction": "PtF5 → PtF4 + F", "what": "Loss of F from platinum pentafluoride as a radical, in the gas", "about": "Each species is calculated as one uncharged molecule in vacuum, in its lowest form found, whatever its form in a real solid, liquid or vapour. Molecules are chosen to fill series, and some have never been made.", "series": ["Loss of F from MF5 as a radical, in the gas", "Loss of F from PtFₙ as a radical, in the gas"], "method": {"program": "The DFT code, in Gaussian basis sets, with all electrons and scalar relativity (X2C).", "structures": "Shapes, conformers and spins were searched with the learned potential OrbMol-v2. The lowest few of each spin were then relaxed in PBE0-D3(BJ), which also gave the harmonic vibrations. That used x2c-TZVPPall on C and H, and the energies' basis on other atoms.", "energies": "Single points on those structures, each with a search for lower electronic states, in x2c-TZVPPall (quadruple zeta from K on) with added diffuse functions, and with no counterpoise correction. Open shells are unrestricted, and so is a singlet where that lowers it. Each species has the spin that is lowest in ωB97M-V, which is the main method. ωB97M(2) is a double hybrid. Its second-order term can fail badly for a partly filled d shell, above all in the first row.", "CCSD(T)": "On restricted Hartree–Fock orbitals, in x2c-TZVPPall, plus MP2's change on going to x2c-QZVPPall with added diffuse functions. Hf to Hg instead have cc-pwCVTZ-PP and cc-pwCVQZ-PP, with core potentials. The valence is correlated, with any shells just under it, and the rest is frozen. It isn't extrapolated to a complete basis. Where CCSD(T)'s reference wasn't Hartree–Fock's lowest determinant, both runs of MP2 kept that reference, by maximum overlap. ", "thermal_terms": "An ideal gas at 1 bar, of rigid rotors with PBE0-D3(BJ)'s unscaled harmonic vibrations. The entropy of modes under about 100 cm⁻¹ is damped by Grimme's formula. Only one conformer counts, so entropies and free energies of floppy molecules are rough. All the methods share these terms, and the spin–orbit shift.", "charges_and_bond_orders": "Intrinsic charges and spin populations come from the DFT code's own form of intrinsic atomic orbitals, and bond orders are Wiberg–Mayer indices in similar orbitals.", "spin_orbit_coupling": "Its shift is that of self-consistent two-component PBE0, in a triple-zeta basis with spin–orbit core potentials on heavy atoms. A light degenerate radical has its first-order lowering instead, and a free F, Cl or Br atom has its hydride's shift plus that lowering (an atom's from the DFT code's built-in PBE atom)."}, "check_against_measurements": "This reaction counts as unchecked, as the check had too few cases like it. On 30 measured transition metals' bond enthalpies (nearly all to F, Cl or methyl, and none of them to Zr or Hf), ωB97M-V is off by a mean of 18 kJ/mol (4.8%), and passes the marks that were set beforehand.", "check_of_the_search": "Of 139 random reactions that were searched again, with 2.5 times the effort and other random starts, 0 of 263 species and 2 of 32 saddles came out over 4 kJ/mol lower. The largest fall in a barrier was 41 kJ/mol (13%). The reaction enthalpies moved by a mean of 0.1 kJ/mol (0.04%). That leaves out 1 whose repeat hadn't ended.", "doubts": ["Some of these results are doubtful; see the notes after them."], "products_less_reactants": {"enthalpy_at_298_K_kJ_per_mol": {"ωB97M-V": 125.5, "PBE0-D3(BJ)": 127.0, "r²SCAN-D4": 153.7, "ωB97M(2)": 134.3, "CCSD(T)": 126.9}, "agreement": "The 5 values agree on its sign. They span 28 kJ/mol, or 22% of ωB97M-V's.", "its_parts_kJ_per_mol": {"ωB97M-V electronic energy": 126.9, "spin–orbit shift": 1.8, "PBE0-D3(BJ) zero-point energy": -6.5, "heating to 298 K": 3.3}, "PBE0-D3(BJ)_entropy_at_298_K_J_per_mol_K": 130, "ωB97M-V_Gibbs_energy_at_1_bar_kJ_per_mol": {"298 K": 87, "500 K": 60, "700 K": 33}, "D3(BJ)_dispersion's_part_of_PBE0's_value_kJ_per_mol": 2.3}, "the_broken_bond_in_PBE0-D3(BJ)": {"ligand": "F", "distances_Å": {"Pt–F": 1.855}, "bond_order": 0.6, "relaxed_force_constant_N_per_m": 479, "ligand's_intrinsic_charge_e": -0.47, "ligand's_Bader_charge_e": -0.49, "electronic_energy_to_part_the_unrelaxed_fragments_kJ_per_mol": 320, "their_relaxation_afterwards_kJ_per_mol": {"the rest": -192, "the ligand": 0}}, "ceilings_on_the_rate": {"method": "A rough ceiling, as no path was searched: the equilibrium constant, times the rate at which the two products would rejoin if every collision of hard spheres 5 Å across did so, and at most kT/h. A barrier to rejoining, a change of spin or the need to line up makes the real rate lower, perhaps by powers of ten. It's the forward rate alone, in the high-pressure limit, so a small molecule at a reactor's pressure can be far slower, and a surface far faster. The rates aren't checked against measurements, and an error of 10 kJ/mol changes one 8-fold at 300 °C. The methods share their entropies, whose error can be tenfold too, and isn't in the spread.", "200 °C": {"log10_of_the_rate_per_s": {"ωB97M-V": 2.9, "PBE0-D3(BJ)": 2.8, "r²SCAN-D4": -0.2, "ωB97M(2)": 2.0, "CCSD(T)": 2.8}, "spread_across_methods_in_powers_of_ten": 3.1, "in_ωB97M-V": {"set_by": "the products' parting", "ΔH_kJ_per_mol": 126, "log10_of_the_prefactor_of_exp(−ΔH/RT)_per_s": 16.8}}, "300 °C": {"log10_of_the_rate_per_s": {"ωB97M-V": 5.3, "PBE0-D3(BJ)": 5.2, "r²SCAN-D4": 2.8, "ωB97M(2)": 4.5, "CCSD(T)": 5.2}, "spread_across_methods_in_powers_of_ten": 2.6, "in_ωB97M-V": {"set_by": "the products' parting", "ΔH_kJ_per_mol": 126, "log10_of_the_prefactor_of_exp(−ΔH/RT)_per_s": 16.8}}, "400 °C": {"log10_of_the_rate_per_s": {"ωB97M-V": 7.0, "PBE0-D3(BJ)": 6.9, "r²SCAN-D4": 4.8, "ωB97M(2)": 6.3, "CCSD(T)": 6.9}, "spread_across_methods_in_powers_of_ten": 2.2, "in_ωB97M-V": {"set_by": "the products' parting", "ΔH_kJ_per_mol": 126, "log10_of_the_prefactor_of_exp(−ΔH/RT)_per_s": 16.8}}}, "species": [{"species": "PtF5", "name": "platinum pentafluoride", "formula": "F5Pt", "spin": "doublet", "⟨S²⟩_in_ωB97M-V": 0.753, "spins_tried": ["doublet", "quartet", "sextet"], "starts_relaxed": {"by the learned potential": 30, "by DFT, until clearly higher": 15}, "in_PBE0-D3(BJ)": {"bonds_to_the_centre": [{"ligand": "F", "count": 4, "distances_Å": {"Pt–F": 1.855}, "bond_order": 0.6, "relaxed_force_constant_N_per_m": 479, "ligand's_intrinsic_charge_e": -0.47}, {"ligand": "F", "count": 1, "distances_Å": {"Pt–F": 1.841}, "bond_order": 0.8, "relaxed_force_constant_N_per_m": 517, "ligand's_intrinsic_charge_e": -0.33}], "angles_degrees": {"F–Pt–F": [90, 92, 176]}, "centre's_charge_e": {"intrinsic": 2.2, "Bader": 2.3}, "centre's_intrinsic_spin_population": 0.55, "dipole_moment_D": 1.6, "highest_filled_level_eV": -10.71, "orbital_gap_eV": 3.07, "zero_point_energy_kJ_per_mol": 29.4, "entropy_at_298_K_J_per_mol_K": 359, "strongest_harmonic_infrared_bands_[cm⁻¹,km/mol]": [[235, 28], [275, 10], [692, 1], [703, 334], [718, 5]], "atoms_Å": "Pt 0.000 0.000 0.000; F -0.159 -0.976 -1.570; F -0.775 -1.396 0.944; F 1.698 -0.642 0.309; F 0.646 1.445 -0.967; F 0.030 1.024 1.547"}}, {"species": "PtF4", "name": "platinum tetrafluoride", "formula": "F4Pt", "spin": "triplet", "⟨S²⟩_in_ωB97M-V": 2.006, "spins_tried": ["singlet", "triplet", "quintet"], "electronic_energies_of_other_low_spins_over_this_one_kJ_per_mol": {"broken-symmetry singlet (a mixture of spins, with ⟨S²⟩ = 0.95 in ωB97M-V)": {"ωB97M-V": 26.3, "PBE0-D3(BJ)": 23.6, "r²SCAN-D4": 18.9, "ωB97M(2)": 22.5}}, "starts_relaxed": {"by the learned potential": 42, "by DFT, until clearly higher": 16}, "in_PBE0-D3(BJ)": {"bonds_to_the_centre": [{"ligand": "F", "count": 2, "distances_Å": {"Pt–F": 1.811}, "bond_order": 0.76, "relaxed_force_constant_N_per_m": 537, "ligand's_intrinsic_charge_e": -0.4}, {"ligand": "F", "count": 2, "distances_Å": {"Pt–F": 1.865}, "bond_order": 0.6, "relaxed_force_constant_N_per_m": 465, "ligand's_intrinsic_charge_e": -0.51}], "angles_degrees": {"F–Pt–F": [90, 180]}, "centre's_charge_e": {"intrinsic": 1.81, "Bader": 1.94}, "centre's_intrinsic_spin_population": 1.24, "dipole_moment_D": 0.0, "highest_filled_level_eV": -9.9, "orbital_gap_eV": 2.74, "zero_point_energy_kJ_per_mol": 22.8, "entropy_at_298_K_J_per_mol_K": 330, "strongest_harmonic_infrared_bands_[cm⁻¹,km/mol]": [[219, 11], [247, 9], [265, 8], [696, 167], [751, 156]], "atoms_Å": "Pt 0.000 0.000 0.000; F -1.399 0.830 -0.797; F -0.171 1.127 1.476; F 1.398 -0.831 0.798; F 0.172 -1.128 -1.475"}}, {"species": "F", "name": "fluorine atom", "formula": "F", "smiles": "[F]", "spin": "doublet", "⟨S²⟩_in_ωB97M-V": 0.752}], "notes_on_the_results": {"doubts": ["PtF4 has a degenerate ground state, whose spin–orbit lowering (about 20 kJ/mol to first order) is treated only roughly, and may be missed in part or wholly. Every method shares that error.", "The DFT code warned of PtF4 in CCSD(T) (reference not lowest), so that method's value is less sure."]}, "run_times": ["search over shapes, conformers and spins, with the learned potential OrbMol-v2, 2 runs (5 to 6 atoms): 36 to 43 s each on 4 vCPUs (AMD EPYC).", "PBE0-D3(BJ) relaxations and vibrations, in the DFT code, 3 runs (1 to 6 atoms): 4 to 4,633 s each on 4 vCPUs (AMD EPYC).", "single points in four functionals, with PBE0's charges and bond orders, in the DFT code, 4 runs (1 to 6 atoms): 3 to 351 s each on 4 vCPUs (AMD EPYC).", "PBE0 single points without and with spin–orbit coupling, in the DFT code, 3 runs (2 to 6 atoms): 3 to 63 s each on 4 vCPUs (AMD EPYC).", "CCSD(T) in a triple-zeta basis, and MP2 in a quadruple-zeta one, in the DFT code (6 atoms): 815 s on 16 vCPUs (AMD EPYC).", "CCSD(T) in a triple-zeta basis, and MP2 in a quadruple-zeta one, in the DFT code, 2 runs (5 atoms): 673 to 801 s each on 8 vCPUs (AMD EPYC).", "CCSD(T) in a triple-zeta basis, and MP2 in a quadruple-zeta one, in the DFT code (1 atoms): 4 s on 4 vCPUs (AMD EPYC).", "PBE0-D3(BJ) single points of the two unrelaxed fragments, in the DFT code (5 atoms): 28 s on 4 vCPUs (AMD EPYC)."]}